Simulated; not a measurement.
{"formula": "Li4HfRuO6", "space_group": "C2", "property": "band gap", "method": {"name": "HSE06, without phonons or spin–orbit coupling", "program": "dft", "known_error": "In our one test on a magnet of a 4d or 5d metal HSE06's gap was about 2 eV wider than the measured one, and in 44 magnetic insulators of 3d metals it missed by 0.7 eV on average."}, "notes": ["Whether the gap is direct is judged in the zone of the magnetic cell, which is twice as large as the crystal's primitive cell and folds its bands.", "The remaining notes are on the crystal's structure and ground state.", "The magnetic orders were compared without spin–orbit coupling, which is strong on Ru, and can change which is lowest.", "r²SCAN can choose the wrong magnetic order, or give one to a crystal that really has none."], "caution": "Some of these results are doubtful; see the notes after them.", "values": {"band_gap_eV": 1.76, "gap_type": "direct", "least_direct_gap_eV": 1.76, "band_gap_with_spin_orbit_eV": null}, "structure": {"cell": {"a": 5.194, "b": 8.987, "c": 5.173, "beta": 109.26}, "sites": [["Li", "2a", 0, 0, 0], ["Li", "2a", 0, 0.3141, 0], ["Li", "2a", 0, 0.6855, 0], ["Li", "2b", 0, 0.1657, 0.5], ["Hf", "2b", 0, 0.4972, 0.5], ["Ru", "2b", 0, 0.8338, 0.5], ["O", "4c", 0.2306, 0.6693, 0.7358], ["O", "4c", 0.2465, 0.8351, 0.2634], ["O", "4c", 0.2439, 0.9859, 0.7376]], "relaxed_in": "r²SCAN", "starting_structure": "a calculated one from the Open Quantum Materials Database"}, "ground_state": {"method": "r²SCAN", "program": "dft", "energy_above_hull_meV_per_atom": 34, "band_gap_eV": 0.26, "band_gap_with_spin_orbit_eV": 0.28, "magnetic_order": "antiferromagnetic"}, "notes_on_the_results": {"notes": ["HSE06 can hold up moments and open a false gap in a compound of a 4d or 5d metal that is really a metal, as many ruthenates and molybdates are.", "HSE06 with spin–orbit coupling isn't set up here for magnets. The change that the coupling makes in r²SCAN would leave a gap of 1.78 eV, but what it does to this partly filled shell there needn't hold in HSE06."]}, "run_times": {"this_property": ["HSE06 single point with band energies (24 atoms, 32 k-points, bands at 3 k-points, spin-polarised): 68 s on 16 vCPUs (Intel Xeon)."]}}